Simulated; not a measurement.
{"formula": "BaCaTiO4", "space_group": "P2_1/m", "property": "orbital make-up of the electronic states", "method": {"name": "r²SCAN, with Löwdin's projections of the states", "program": "our DFT code", "known_error": "In our tests on 61 crystals, our DFT code and VASP agreed within 0.05 eV on a centre and 1 point on a share nine times in ten, but another choice of orbitals often changes a share by 10 to 60% of itself, and typically moves a centre by 0.1 eV, or by 0.3 for an early metal's d and 0.7 for a metal's p."}, "notes": ["Our DFT code projects the states on free atoms' orbitals, made orthogonal by Löwdin's method, and our own script averages over energy, so counts and shares are approximate.", "A shell's centre is the mean energy of the middle 80% of its filled states, over all its element's atoms, and its marks are the means around their 10% and 90% points. Its count includes its share of the bonds, so a formally empty shell has one too.", "What a shell has below the lowest energy that is counted, as in the 2s bands of N, O and F, is left out, so its count can be short.", "Energies are from the valence-band top, and states are counted down to −12 eV, or −17 for Ba 5p. A shell may have gaps between its marks, so its centre is a mean and needn't be a level. Weight in a distant band can pull a mark far out, and the centre too.", "The shares of the highest filled and the lowest empty state are means over any states that are degenerate with them. Those within 0.3 eV can differ, since a flatter band nearby can outweigh that state.", "The rest of the states lies in shells that aren't named, such as most elements' outer s, or in no orbital, as between the atoms. At the lowest empty state it is so large that the named shells are a poor description. Most metals' empty p shells aren't projected on, so their neighbours' counts and shares take in part of that weight.", "The empty d shells of Ba and Ca are projected on for the shares, and not for the counts.", "The d shells of Ba and Ca are wide enough to take in part of the neighbours' states, so their weight in the filled states can be too high.", "These states are calculated without spin–orbit coupling, which would split Ba 5p.", "The remaining notes are on the crystal's structure and ground state.", "In a wide-gap oxide of Ti, V, Nb, Ta, Mo or W, the gap in r²SCAN is typically 0 to 15% below the measured edge of absorption, by our tests."], "structure": {"cell": {"a": 5.854, "b": 5.942, "c": 7.116, "beta": 108.02}, "sites": [["Ba", "2e", 0.2229, 0.25, 0.4374], ["Ca", "2e", 0.3132, 0.25, 0.9643], ["Ti", "2e", 0.7648, 0.25, 0.831], ["O", "2e", 0.9528, 0.25, 0.6696], ["O", "2e", 0.9672, 0.25, 0.0759], ["O", "4f", 0.4497, 0.5173, 0.2122]], "relaxed_in": "r²SCAN", "starting_structure": "a calculated one from the Alexandria database"}, "values": {"filled_shells": {"Ba 5p": {"electrons_per_atom": 6.0, "centre_eV": -10.38, "lower_mark_eV": -10.6, "upper_mark_eV": -9.8}, "Ti 3d": {"electrons_per_atom": 2.2, "centre_eV": -2.0, "lower_mark_eV": -2.6, "upper_mark_eV": -1.3}, "O 2p": {"electrons_per_atom": 5.1, "centre_eV": -1.34, "lower_mark_eV": -2.4, "upper_mark_eV": -0.4}}, "shares_within_0.3_eV_of_the_valence_band_top_percent": {"O 2p": 95, "Ti 3d": 1, "Ba 5d": 1, "Ca 3d": 1, "the rest": 2}, "shares_within_0.3_eV_of_the_conduction_band_bottom_percent": {"Ti 3d": 37, "Ba 5d": 25, "Ca 3d": 11, "O 2p": 8, "the rest": 19}, "shares_of_the_highest_filled_state_percent": {"O 2p": 97, "Ti 3d": 1, "Ba 5d": 1, "the rest": 1}, "shares_of_the_lowest_empty_state_percent": {"Ba 5d": 14, "Ti 3d": 11, "Ca 3d": 10, "O 2p": 3, "the rest": 62}}, "ground_state": {"method": "r²SCAN", "program": "our DFT code", "energy_above_hull_meV_per_atom": 98, "magnetic_order": "none"}, "notes_on_the_results": {"notes": ["The highest energy at which Ba 5p holds most of the states is −10.15 eV, and the next band begins 7.30 eV above that."]}, "run_times": {"this_property": ["Our DFT code, r²SCAN single point with density of states, 2 runs (14 atoms, 100 k-points, 800-point k-mesh for the density of states): 30 to 31 s each on 16 vCPUs (AMD EPYC).", "Of these, the runs added for the analysis of the shells (methods run: r²SCAN) used 8.0 vCPU-minutes.", "Of these, the runs added for the analysis of the band edges (methods run: r²SCAN) used 8.3 vCPU-minutes.", "A calculation may also rest on runs that weren't added for it."]}}